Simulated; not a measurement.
{"formula": "MnSnF6", "space_group": "R-3", "property": "Raman spectrum", "method": {"name": "harmonic modes at Γ, from force constants by displacements in r²SCAN+U, and Raman tensors by perturbation theory in PBEsol, with Placzek's formula for a powder's areas at 532 nm and 300 K, off resonance", "program": "The DFT code, with our own scripts for the modes, their symmetries and their areas", "known_error": "In our tests on 11 magnets with a gap, ten of them with a U, half of 62 measured Raman lines were met within 1.2%, and nine in ten within 3.8%."}, "notes": ["Strongest means of largest area. Widths aren't calculated, and a narrow line may stand taller.", "At third order the DFT code takes a magnet only in a GGA without a U, whose gap is usually far too narrow, and the response may then be several times too large. So the lines' areas, the permittivity and any longitudinal frequency are unsettled, and nothing that rests on them counts as a value.", "Only a few kinds of bond are examined in naming a mode's motion, so it may also stretch others.", "The magnetic order has less symmetry than the atoms, and the modes are averaged over its domains, so any splitting that it causes is left out.", "Scattering by magnons is left out.", "The values leave out spin–orbit coupling.", "The remaining notes are on the crystal's structure and ground state.", "In our tests on five chlorides and bromides, the gap in r²SCAN with a U was up to 1.5 eV too narrow. We have tested no fluoride, whose gap may be several eV too narrow.", "r²SCAN+U can choose the wrong magnetic order, or give one to a crystal that really has none."], "caution": "Some of these results are doubtful; see the notes after them.", "values": {"lines_allowed_by_symmetry": 6, "strongest_line_cm-1": null, "strongest_line_percent_of_area": null, "strongest_line_efficiency_1e-9_per_cm_per_sr": null, "total_efficiency_1e-9_per_cm_per_sr": null, "lines": [{"frequency_cm-1": 104, "symmetry": "Eg", "area_percent_of_strongest": null, "kinetic_energy_and_motion": "F 100%"}, {"frequency_cm-1": 184, "symmetry": "Ag", "area_percent_of_strongest": null, "kinetic_energy_and_motion": "F 100%"}, {"frequency_cm-1": 247, "symmetry": "Ag", "area_percent_of_strongest": null, "kinetic_energy_and_motion": "F 100%"}, {"frequency_cm-1": 262, "symmetry": "Eg", "area_percent_of_strongest": null, "kinetic_energy_and_motion": "F 100%"}, {"frequency_cm-1": 460, "symmetry": "Eg", "area_percent_of_strongest": null, "kinetic_energy_and_motion": "F 100%; stretches Sn–F"}, {"frequency_cm-1": 597, "symmetry": "Ag", "area_percent_of_strongest": null, "kinetic_energy_and_motion": "F 100%; stretches Sn–F and Mn–F"}], "optical_modes_by_where_symmetry_allows_them": {"Raman": "3Ag + 3Eg", "infrared": "4Au + 4Eu"}, "mean_electronic_permittivity_in_PBEsol": null}, "structure": {"cell": {"a": 5.291, "c": 14.319}, "sites": [["Mn", "3a", 0, 0, 0], ["Sn", "3b", 0, 0, 0.5], ["F", "18f", 0.0121, 0.3842, 0.2468]], "relaxed_in": "r²SCAN+U (U = 1.7 eV on Mn)", "starting_structure": "a calculated one from the Materials Project"}, "ground_state": {"method": "r²SCAN+U", "program": "dft", "energy_above_hull_meV_per_atom": 0, "magnetic_order": "antiferromagnetic"}, "notes_on_the_results": {"notes": ["By the unsettled areas, the line of largest area, at 597 cm⁻¹ and of symmetry Ag, has an efficiency of 2310 × 10⁻⁹ per cm and steradian, and 88% of the area of all the lines. Together, they have 2616 × 10⁻⁹ per cm and steradian.", "In the vibration at 597 cm⁻¹, with the largest move of an atom taken as 0.1 Å, the first-order changes of length include +0.10 Å for Sn–F (1.97 Å long) and −0.09 Å for Mn–F (2.11 Å long).", "With a least direct gap of only 1.44 eV in PBEsol, the Raman strengths are rough, and in our test a gap of 1.2 eV gave ZnO the wrong strongest line. They grow fast as a gap narrows, so any error in the gap shows in them, and a laser of 2.33 eV that is near the real gap, or above it, gives other strengths, by resonance.", "A separate calculation of its harmonic spectrum, by frozen waves, found no imaginary mode at its own wavevectors."]}, "run_times": {"this_property": ["r²SCAN+U finite-difference Γ-point phonons with their ground state (16 atoms, 48 k-points, spin-polarised): 18 min on 16 vCPUs (AMD EPYC).", "PBEsol single point (16 atoms, 48 k-points, spin-polarised): 13 s on 4 vCPUs (AMD EPYC).", "PBEsol single point (16 atoms, 168 k-points, spin-polarised): 12 s on 16 vCPUs (AMD EPYC).", "PBEsol DFPT Raman tensors and χ⁽²⁾ with their ground state (16 atoms, 60 k-points, 96-point k-mesh for the field's response in a reduced basis, spin-polarised): 30 min on 16 vCPUs (AMD EPYC).", "PBEsol single point with band energies, 2 runs (16 atoms, 168 k-points, spin-polarised): 12 s (bands at 29 k-points) and 23 s (bands at 155 k-points) on 16 vCPUs (AMD EPYC).", "Together these used 13 vCPU-hours."]}}